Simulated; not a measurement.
{"formula": "TiCo", "space_group": "Pm-3m", "property": "pair of antisites", "of": {"defect": "Co and Ti on each other's sites", "charge": 0}, "method": {"name": "r²SCAN supercell, relaxed in a fixed cell", "program": "dft", "known_error": "It wasn't checked against measurement; in seven tests a larger cell changed it by up to 0.34 eV, and may change it by more where the two atoms aren't neighbours or leave their sites."}, "notes": ["Two nearby atoms of unlike elements, from among Co and Ti, were exchanged in a ferromagnetic supercell of 64 atoms that repeats every 10.4 Å, and all atoms were relaxed in the fixed cell.", "The remaining notes are on the crystal's structure and ground state.", "r²SCAN can give a metal moments that are too large, or that the real one lacks, and can choose the wrong order."], "structure": {"cell": {"a": 2.988}, "sites": [["Ti", "1a", 0, 0, 0], ["Co", "1b", 0.5, 0.5, 0.5]], "relaxed_in": "r²SCAN", "starting_structure": "a calculated one from the Materials Project"}, "values": {"energy_to_exchange_two_nearby_atoms_eV": 2.43}, "ground_state": {"method": "r²SCAN", "program": "dft", "energy_above_hull_meV_per_atom": 0, "magnetic_order": "ferromagnetic"}, "notes_on_the_results": {"notes": ["The pair is Co–Ti (2.59 Å), whose exchange takes 2.43 eV.", "The mean distance to the atoms that were nearest to each site goes from 2.59 to 2.64 Å with Ti on Co's site and from 2.59 to 2.60 Å with Co on Ti's site.", "The exchanged atoms' moments: Ti −0.9 μB, against −0.3 on its own site; Co +1.9 μB, against +1.4 on its own site. Each is counted in a sphere whose size follows the atom's shortest bond, so part of a change can come from that. It changes the crystal's net moment by −1.88 μB.", "A learned potential (PET-OMat) gave DFT its first guess, and found no other low minimum by pushing the atoms around this pair, leaving aside any in which it goes back."]}, "run_times": {"this_property": ["The learned potential PET-OMat, relaxations of a supercell with an antisite pair (64 atoms, 1 defect position): 31 s on 16 vCPUs (AMD EPYC).", "r²SCAN relaxation in a fixed cell, 3 runs (64 atoms, 3×3×3 k-mesh, spin-polarised): from 8.9 min (3 steps) to 19 min (6 steps) on 16 vCPUs (AMD EPYC), summing to 40 min.", "r²SCAN single point, 4 runs (64 atoms, spin-polarised): from 3.8 min (3×3×3 k-mesh) to 66 min (6×6×6 k-mesh) on 16 vCPUs (AMD EPYC), summing to 77 min.", "r²SCAN single point, 2 runs (2 atoms, spin-polarised): 4 s (864 k-points) and 14 s (6,912 k-points) on 4 vCPUs.", "Together these used 31 vCPU-hours.", "Its runs, timed or not, include those on the perfect crystal."]}}